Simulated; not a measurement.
{"formula": "BiMgVO5", "space_group": "P2_1/c", "property": "point defect", "of": {"defect": "F on O's site", "site": ["O", "4e", 0.2373, 0.0261, 0.9837]}, "method": {"name": "HSE06 supercell at one k-point, with the atoms held where r²SCAN left them after a search in PBEsol, and corrected for its size", "program": "VASP 6.6.1, with our DFT code for the band gap and the permittivities, and pydefect 0.10.1 for the correction"}, "notes": ["Only the nearest neighbours are listed, so longer bonds may be left out.", "In such a compound of Bi and V, HSE06's gap may be too wide as well as too narrow, and the levels' depths err with it.", "The remaining notes are on the crystal's structure and ground state.", "With spin–orbit coupling a gap in r²SCAN is usually too narrow, so it needn't be nearer the real one than the gap without."], "caution": "Some of these results are doubtful; see the notes after them.", "values": {"host_band_gap_eV": 4.4, "stable_charges": [1, 0], "further_charges_may_be_stable": true, "transition_levels": [{"charges": "+1/0", "above_valence_band_eV": 2.97, "below_conduction_band_eV": 1.43}]}, "structure": {"cell": {"a": 5.31, "b": 11.605, "c": 7.847, "beta": 113.03}, "sites": [["Bi", "4e", 0.0656, 0.0947, 0.1796], ["Mg", "4e", 0.4491, 0.079, 0.8236], ["V", "4e", 0.1897, 0.6492, 0.9732], ["O", "4e", 0.1493, 0.1729, 0.6311], ["O", "4e", 0.2373, 0.0261, 0.9837], ["O", "4e", 0.2569, 0.5731, 0.1741], ["O", "4e", 0.2958, 0.5699, 0.8261], ["O", "4e", 0.3261, 0.7145, 0.5155]], "relaxed_in": "r²SCAN", "starting_structure": "a calculated one from the Materials Project"}, "ground_state": {"method": "r²SCAN", "program": "our DFT code", "energy_above_hull_meV_per_atom": 0, "magnetic_order": "none"}, "notes_on_the_results": {"notes": ["Charges from +1 to −1 were calculated, in a supercell of 96 atoms whose images lie 10.4 Å apart. There, at one mean-value k-point, away from Γ, VASP relaxed 13 defect structures with PBEsol, and then, with r²SCAN, the best at each charge that the defect held. A relaxation stops, often at its first step in the second functional, once it is predicted to gain under 4 meV more in the first or 8 meV in the second, and that gain is counted. One that runs out of steps may have up to 50 meV left. The size correction (after Kumagai and Oba) uses a static permittivity of 9 to 22 by axis. Of three sites it is on the one that is lowest at a charge of +1, by 0.53 and 0.60 eV in PBEsol. Its other charges were started only there, and on another site its levels may differ. Of the five sites that O has, only three were calculated.", "VASP then ran HSE06 on two of the defect's structures and on the perfect cell, with the atoms held. Those are the states that were stable in r²SCAN or might become so, and the hybrid hasn't tested any other charge. The valence-band top is the perfect cell's highest level, moved by r²SCAN's step from its k-point to the true top, and the gap of 4.4 eV is HSE06's by our DFT code. These values leave out spin–orbit coupling, which narrows the ground state's gap by 0.11 eV.", "As the Fermi level rises through the gap, the defect's charge goes from +1 to 0. (+1/0) lies 2.97 eV above the valence-band top and 1.43 eV below the conduction-band bottom. No negative state was found to be stable in the gap (but no starting structure put a second electron into the first one's distortion).", "Counting from the valence-band top, the study from r²SCAN's energies, in the same gap, has (+1/0) at 3.07 eV. That study's energy at a charge of 0 isn't plain r²SCAN's, whose self-interaction tends to spread a carrier. The trapped electron's energy is taken from its orbital, as calculated in the same structure without that carrier.", "At a charge of +1, it has 2 Mg at 2.08 to 2.19 Å and 2 Bi at 2.40 Å, where O had 2 Mg at 2.08 to 2.14 Å and 2 Bi at 2.14 to 2.22 Å. At a charge of 0, with one unpaired electron and 88% of the atoms' spin on one V, it has 2 Mg at 2.04 to 2.14 Å and 1 Bi at 2.37 Å, where O had 2 Mg at 2.08 to 2.14 Å and 2 Bi at 2.14 to 2.22 Å (of which 1 Bi is now 2.56 Å away).", "At a charge of 0, HSE06 leaves a force of 0.8 eV/Å, net of any in the perfect cell, on an atom, so that state might gain up to some tenths of an eV by relaxing. With self-interaction taken out, the study in r²SCAN traps an electron 1.33 eV from the conduction-band bottom, at a charge of 0. Methods can differ by half an eV or more on such a carrier, even on one structure.", "At a charge of −1 the extra electrons spread widely from each of the search's usual starting structures that settled in PBEsol, whose conduction band lies too low. So four distorted starting structures were relaxed again at a k-point where that band lies 0.12 eV higher. The lowest structure that kept those electrons localised gave no such state back at the usual k-point, with its atoms held. A DX centre isn't ruled out.", "The remaining notes are on the crystal's structure and ground state.", "Learned potentials relaxed some other structures of this formula and put them higher, and DFT didn't calculate them, so one may still be lower.", "The ground state's band edges weren't searched for again with spin–orbit coupling, so its gap with that may be too wide.", "Without spin–orbit coupling, a wide gap in r²SCAN of an oxide of Bi is typically within about 10% of the measured edge of absorption."], "on_the_method": {"known_error": "Twenty donors' levels were 0.13 eV from measured ones on average, but the eight deeper than 0.1 eV were 0.3 off and the worst 1.2."}}, "run_times": {"this_property": ["Our DFT code, r²SCAN single point (32 atoms, 24 k-points): 20 s on 4 vCPUs (AMD EPYC).", "Our DFT code, HSE06 single point with band energies (32 atoms, 12 k-points, bands at 5 k-points): 3.6 min on 16 vCPUs (AMD EPYC).", "Our DFT code, r²SCAN single point with band energies (32 atoms, 48 k-points, bands at 4 k-points): 12 s on 16 vCPUs (AMD EPYC).", "Our DFT code, r²SCAN DFPT Γ-point phonons, permittivity and Born charges with their ground state (32 atoms, 24 k-points, further k-points of its own for the field's response): 99 s on 16 vCPUs (AMD EPYC).", "pydefect, finite-size charge corrections, 18 runs: 2 to 5 s each on 4 vCPUs, summing to 49 s.", "Its runs, timed or not, include those on the perfect crystal, and the semilocal search for the defect's structures."]}}